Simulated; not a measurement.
{"formula": "BaSr2SnS4", "space_group": "Imma", "property": "effective masses", "method": {"name": "r²SCAN+rVV10 without spin–orbit coupling or phonons, as the bare bands' conductivity masses, averaged over each edge's carriers at 300 K", "program": "The DFT code and BoltzTraP2 26.3.1", "known_error": "In our tests against HSE06 with spin–orbit coupling, r²SCAN's mean masses were 8% off for the electrons of 12 semiconductors and 13% off for the holes of nine, which were mostly too light."}, "notes": ["A carrier's mass is the harmonic mean over directions.", "The distance to the next band is the least at one k-point, among the states within 0.1 eV of the edge.", "Spin–orbit coupling on its heavy atoms can change the masses markedly.", "Coordinates of k are in the reciprocal axes of the conventional cell.", "The remaining notes are on the crystal's structure and ground state.", "The gap in r²SCAN+rVV10 is typically 20 to 30% too narrow, by our tests."], "caution": "Some of these results are doubtful; see the notes after them.", "structure": {"cell": {"a": 8.586, "b": 8.603, "c": 12.142}, "sites": [["Ba", "4c", 0.25, 0.25, 0.25], ["Sr", "4a", 0, 0, 0], ["Sr", "4d", 0.25, 0.25, 0.75], ["Sn", "4b", 0, 0, 0.5], ["S", "8h", 0, 0.0102, 0.7491], ["S", "8i", 0.2484, 0.25, 0.505]], "relaxed_in": "r²SCAN+rVV10", "starting_structure": "a calculated one from the Alexandria database"}, "values": {"electron_mass_mₑ": 0.49, "electron_masses_by_direction_mₑ": {"along b": 0.36, "along a": 0.4, "along c": 1.1}, "electron_density_of_states_mass_mₑ": 0.56, "effective_density_of_conduction_states_at_300_K_per_cm3": 1.1e+19, "conduction_bottom_at": "Γ", "distance_to_the_next_conduction_band_eV": 0.06, "hole_mass_mₑ": 1.1, "hole_masses_by_direction_mₑ": {"along a": 0.67, "along b": 1.1, "along c": 2.9}, "hole_density_of_states_mass_mₑ": 2.1, "effective_density_of_valence_states_at_300_K_per_cm3": 7.6e+19, "valence_top_at": "zone-boundary point k = (0.5, 0, 0.5)", "distance_to_the_next_valence_band_eV": 0.14}, "ground_state": {"method": "r²SCAN+rVV10", "program": "dft", "energy_above_hull_meV_per_atom": 86, "magnetic_order": "none"}, "notes_on_the_results": {"notes": ["HSE06 puts the conduction bottom at zone-boundary point k = (0.5, 0, 0.5), so the electrons' masses may differ from these."]}, "run_times": {"this_property": ["r²SCAN+rVV10 single point with band energies, 6 runs (16 atoms, 3×3×3 k-mesh): from 8 s (bands at 27 k-points) to 31 s (bands at 320 k-points) on 16 vCPUs (AMD EPYC), summing to 2.0 min.", "BoltzTraP2, band interpolation and Boltzmann transport (16 atoms, 6 bands, 523 irreducible k-points): 10 s on 4 vCPUs (AMD EPYC).", "Together these used 33 vCPU-minutes."]}}